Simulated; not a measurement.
{"step": "CH2CCH* → CH2CC* + H*", "face": "θ-CuAl₂(101)", "about": "Part of a network of reactions for the thermal atomic layer deposition of CuAl2 on itself. The slab was cut from the crystal at rev-vdW-DF2's lattice (a = 6.044, c = 4.870 Å), and is 6.3 Å thick, with its lowest 42% of atoms held and Al and Cu outermost. In rev-vdW-DF2 its surface energy is 20% above that of the lowest face that was tried, (001), at chemical potentials midway between those of the film's equilibria with its two neighbouring solids. In rev-vdW-DF2's tests of this slab with Cl, CO and an adatom, a finer k-mesh than the energies' moved an energy of adsorption by up to 0.03 eV (2.5%), a wider cell (where the site was the same) by 0.01 eV (1.1%), and more held layers by 0.11 eV (10.4%), where the percentages are of those energies' mean size. By rev-vdW-DF2's static energies this ending would take up more Al even at the film's Al-poor limit, so a lone fragment here binds to a face that would probably be partly covered. The film is taken to be this form of the crystal, though it may grow in another, or be amorphous.", "method": "Plane-wave PAW DFT in our DFT code. rev-vdW-DF2 made the structures and vibrations, from starts that learned potentials proposed, and r²SCAN+rVV10, optB88-vdW and RPBE are single points on those structures. optB88-vdW is close kin to rev-vdW-DF2, so their agreement shows little, and RPBE has no dispersion, so it binds large fragments too weakly. A star marks what is adsorbed. Each fragment is alone in its cell on a clean face, where a film that grows is crowded and rough. Energies are electronic, with no zero-point energy unless they say so. The slab is Al48Cu24, with its lowest 30 atoms held, in a cell of 1.41 nm² by 22.5 Å, with a dipole correction. Its k-mesh is 2×2 shifted for structures and 3×3 shifted for energies, which are extrapolated from a Gaussian smearing of 0.2 eV. Each energy had a search for lower electronic states. rev-vdW-DF2's also tested for a magnet, and the other methods have spin only where it found one. Wavenumbers are with the slab held still, so by the reduced mass the stretch of a bond to one of its atoms is too low, by up to about half where that atom is much the lighter. Reactants and products are each at their lowest found, and apart, from runs that aren't among those timed here. Atoms count as bonded within 1.22 times the sum of their covalent radii plus 0.1 Å, and hollows of different stacking aren't told apart.", "search": "The learned potential PET-MAD began 18 scans and 40 guesses with the bonds half made, and refined the lowest, which it also tried at 24 other places. Another learned potential climbed from 32 copies of the lowest tops. DFT tried 4 of the lowest paths, and a lower one may exist. Moves between sites and conformers are taken to be faster than the step. One calculator jumped between all these structures, which is the likely cause of any warning on its trajectory's energy.", "known_errors": ["Against 15 barriers of small molecules on Ru, Rh, Ir and NiAl, derived from measurements (three are those of functionals that match molecular beams, one of them RPBE), the mean absolute error was 0.41 eV (46% of the mean size) in rev-vdW-DF2, 0.50 (55%) in r²SCAN+rVV10, 0.35 (39%) in optB88-vdW and 0.16 (18%) in RPBE. On average rev-vdW-DF2 put the 7 from the gas 0.56 eV (77%) too low, the 5 splittings on the surface 0.29 eV (31%) too low and the 3 recombinations 0.28 eV (22%) too high. In rev-vdW-DF2, 29 differences between them of over 0.2 eV (0.87 on average) were 58% off, and 86% had the right sign. So rev-vdW-DF2 missed our pass mark (0.2 eV and 25%, with differences under 50% off and 85% right in sign). RPBE met it. Trends between faces are barely tested. No measured case had a halogen, a precursor or a large ligand, or was on Mo or a silicide.", "A random 162 steps were searched again on PET-MAD alone, about three times as hard and from another seed. In rev-vdW-DF2 its top was over 0.1 eV lower (about 14% of a typical barrier) in 24, and that much higher in 11. Only 10 of the lower ones were converged saddles that lead to the products, and those were at most 0.5 eV lower.", "As a test of the program alone, VASP made r²SCAN+rVV10 single points on the same structures for 1099 steps of smaller fragments without spin. Its barriers differed from our DFT code's by a mean 0.004 eV (0.6% of their mean size), and by at most 0.03."], "outcome": "The top is a saddle that was converged on DFT's forces, with a negative curvature along its mode. DFT relaxations from its two sides gave the structures before and after it. Those could stop at 0.05 eV/Å, so either may be a shelf and no true minimum.", "top_above_the_reactants_eV": {"rev-vdW-DF2": 1.54, "r²SCAN+rVV10": 1.66, "optB88-vdW": 1.61, "RPBE": 1.68, "range": "0.14 eV, 9% of their mean size (0.12 eV without RPBE)"}, "reaction_energy_eV": {"rev-vdW-DF2": 0.45, "r²SCAN+rVV10": 0.49, "optB88-vdW": 0.45, "RPBE": 0.6, "range": "0.15 eV, 30% of their mean size (0.04 eV without RPBE)", "signs": "agree"}, "rates": {"about": "By transition-state theory, at kT/h over the highest in free energy of the top and the two sides, with no tunnelling, diffusion or count of equivalent paths. Where two fragments meet, a constant is per site, and is to be multiplied by both coverages. The adsorbate's atoms vibrate harmonically on a rigid slab, with imaginary modes and those under 50 cm⁻¹ raised to that, which understates the entropy of what is loosely bound.", "°C": [200, 300, 400], "forward": {"rev-vdW-DF2_zero_point_change_to_the_top_eV": -0.19, "rev-vdW-DF2_prefactor_over_the_top_at_300_°C_per_s": "1.7e+13", "log10_rate_constant_per_s": {"rev-vdW-DF2": [-1.3, 1.3, 3.2], "r²SCAN+rVV10": [-2.5, 0.3, 2.3], "optB88-vdW": [-2.0, 0.7, 2.7], "RPBE": [-2.7, 0.1, 2.2], "range": [1.4, 1.2, 1.0], "range_without_RPBE": [1.2, 1.0, 0.9]}}, "backward": {"rev-vdW-DF2_zero_point_change_to_the_top_eV": -0.07, "rev-vdW-DF2_prefactor_over_the_top_at_300_°C_per_s": "1.1e+13", "log10_rate_constant_per_s": {"rev-vdW-DF2": [2.1, 4.1, 5.5], "r²SCAN+rVV10": [1.4, 3.5, 4.9], "optB88-vdW": [1.3, 3.4, 4.9], "RPBE": [2.2, 4.2, 5.6], "range": [0.9, 0.8, 0.7], "range_without_RPBE": [0.8, 0.7, 0.6]}}}, "in_rev-vdW-DF2": {"apart": {"CH2CCH*": "C to 1 Al and 1 Cu (×2); C to 1 Al", "CH2CC*": "C to 3 Al; C to 1 Al and 1 Cu; C to 1 Cu", "H*": "H to 1 Al and 1 Cu"}, "along_the_path": {"before": {"eV_against_the_top_on_the_structures_mesh": -0.78, "parting_C1–H2_Å": 1.12, "bonded": "C to 3 Al; C to 1 Al and 1 Cu; C to 1 Cu"}, "top": {"eV_against_the_top_on_the_structures_mesh": 0.0, "parting_C1–H2_Å": 1.59, "bonded": "C to 3 Al; H to 2 Al and 1 Cu; C to 1 Al and 1 Cu; C to 1 Cu"}, "after": {"eV_against_the_top_on_the_structures_mesh": -1.05, "parting_C1–H2_Å": 3.09, "bonded": "C to 3 Al; H to 1 Al and 1 Cu; C to 1 Al and 1 Cu; C to 1 Cu"}}, "at_the_top": {"bonds_to_the_slab_Å": {"C1–Al(s)": [2.06, 2.1, 2.11], "H2–Cu(s)": [1.84], "H2–Al(s)": [1.96, 1.96], "C3–Al(s)": [2.01], "C3–Cu(s)": [2.21], "C4–Cu(s)": [2.24]}, "own_bonds_Å": {"C1–C3": 1.46, "C3–C4": 1.39, "C4–H5": 1.09, "C4–H6": 1.1}, "bader_charge_e": -2.61, "bader_charges_e": {"C1": -1.61, "H2": -0.25, "C3": -0.68, "C4": -0.13, "H5": 0.04, "H6": 0.03}, "work_function_eV": {"clean": 4.6, "with_it": 4.45}, "d_band_centre_of_the_bonded_atoms_when_clean_eV": -3.3, "largest_move_of_a_slab_atom_Å": 0.61, "wavenumbers_cm-1": "1186i 184 194 287 347 381 483 551 708 723 850 911 953 1059 1325 1460 2987 3093", "structure_Å": "C1 0.00 0.00 0.08; H2 -1.52 -0.03 0.55; C3 1.15 0.46 0.86; C4 1.85 -0.29 1.79; H5 2.64 0.15 2.40; H6 1.46 -1.26 2.14; Al(s) 0.77 -0.35 -1.85; Al(s) -1.24 1.47 -0.67; Al(s) -1.02 -1.84 -0.03; Cu(s) -3.14 -0.37 -0.26; Cu(s) 2.85 -0.48 -0.20; Al(s) 1.65 2.20 -0.02"}}, "run_times": ["a search for a fragment's poses with the learned potential PET-MAD (78 atoms): 371 s on 16 vCPUs (Intel Xeon).", "a search for a step's saddles with the learned potential PET-MAD (78 atoms): 852 s on 16 vCPUs (AMD EPYC).", "rev-vdW-DF2 search for a saddle and its ends in our DFT code, with the learned potential PET-MAD choosing the steps, 2 runs (78 atoms): 372 to 735 s each on 16 vCPUs (Intel Xeon).", "rev-vdW-DF2 relaxation of a slab in our DFT code (72 atoms): 53 s on 16 vCPUs (Intel Xeon).", "rev-vdW-DF2 single point on a slab in our DFT code, with a search for lower electronic states, 3 runs (72 to 78 atoms): 18 to 276 s each on 16 vCPUs (AMD EPYC, Intel Xeon).", "r²SCAN+rVV10 single point on a slab in our DFT code, with a search for lower electronic states, 2 runs (72 to 78 atoms): 96 to 152 s each on 16 vCPUs (AMD EPYC, Intel Xeon).", "optB88-vdW single point on a slab in our DFT code, with a search for lower electronic states, 2 runs (72 to 78 atoms): 28 to 53 s each on 16 vCPUs (AMD EPYC).", "RPBE single point on a slab in our DFT code, with a search for lower electronic states, 2 runs (72 to 78 atoms): 21 to 43 s each on 16 vCPUs (AMD EPYC).", "searches for saddles and their ends with a learned potential, and not DFT (78 atoms): 19 s on one shared H100.", "rev-vdW-DF2 force constants of an adsorbate by finite differences in our DFT code (78 atoms): 1,385 s on 16 vCPUs (Intel Xeon)."]}